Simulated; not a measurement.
{"formula": "Mg30CoAlO32", "space_group": "P4/mmm", "property": "electric field gradients and quadrupole couplings", "method": {"name": "r²SCAN+U (U = 2.3 eV on Co)", "program": "dft", "known_error": "In our tests on 74 crystals, none a known magnet or with a U, 83 quadrupole couplings lay typically 10% from the measured ones, but small ones can be far off, and in four salts with nearly degenerate d orbitals Fe's Mössbauer splittings were mostly 1.6 to 3 times too large."}, "notes": ["The gradients are for atoms at rest. Vzz is the tensor's principal value of largest size. A coupling is the size of eQVzz/h, for the isotope's tabulated quadrupole moment Q (Stone, IAEA, INDC(NDS)-0833, 2021). A site's number counts its element's sites in the structure's order.", "The gradients are those of the magnetic state, whose order, uneven filling of the orbitals or slight distortion can give a site a gradient or an asymmetry that the structure's symmetry forbids. Where it makes a site's atoms differ, the largest is given. An NQR line leaves out the hyperfine field of that order, which would split it.", "The remaining notes are on the crystal's structure and ground state.", "In our tests on oxides, the gap in r²SCAN with a U missed measured ones by 0.5 eV on average, and was about as often too wide as too narrow.", "r²SCAN+U can choose the wrong magnetic order, or give one to a crystal that really has none."], "caution": "The crystal's structure or ground state is in some doubt; see the notes after the results.", "values": {"sites": {"Mg1": {"Vzz_1e21_V_per_m2": 0.39, "asymmetry": 0.0, "isotope": "25Mg", "quadrupole_coupling_size_MHz": 1.9, "highest_NQR_line_MHz": 0.569}, "Mg2": {"Vzz_1e21_V_per_m2": -0.38, "asymmetry": 0.0, "isotope": "25Mg", "quadrupole_coupling_size_MHz": 1.84, "highest_NQR_line_MHz": 0.553}, "Mg3": {"Vzz_1e21_V_per_m2": 1.78, "asymmetry": 0.29, "isotope": "25Mg", "quadrupole_coupling_size_MHz": 8.57, "highest_NQR_line_MHz": 2.53}, "Mg4": {"Vzz_1e21_V_per_m2": -1.47, "asymmetry": 0.43, "isotope": "25Mg", "quadrupole_coupling_size_MHz": 7.09, "highest_NQR_line_MHz": 2.06}, "Mg5": {"Vzz_1e21_V_per_m2": -0.23, "asymmetry": 0.65, "isotope": "25Mg", "quadrupole_coupling_size_MHz": 1.1, "highest_NQR_line_MHz": 0.308}, "Mg6": {"Vzz_1e21_V_per_m2": 0.23, "asymmetry": 0.53, "isotope": "25Mg", "quadrupole_coupling_size_MHz": 1.09, "highest_NQR_line_MHz": 0.311}, "Mg7": {"Vzz_1e21_V_per_m2": -0.078, "asymmetry": 0.53, "isotope": "25Mg", "quadrupole_coupling_size_MHz": 0.375, "highest_NQR_line_MHz": 0.107}, "Mg8": {"Vzz_1e21_V_per_m2": 0.4, "asymmetry": 0.13, "isotope": "25Mg", "quadrupole_coupling_size_MHz": 1.91, "highest_NQR_line_MHz": 0.571}, "Co": {"Vzz_1e21_V_per_m2": 5.63, "asymmetry": 0.0, "isotope": "59Co", "quadrupole_coupling_size_MHz": 57.2, "highest_NQR_line_MHz": 12.3}, "Al": {"Vzz_1e21_V_per_m2": -2.37, "asymmetry": 0.0, "Vzz_axis": "along c (towards a neighbouring O)", "isotope": "27Al", "quadrupole_coupling_size_MHz": 8.4, "highest_NQR_line_MHz": 2.52}, "O1": {"Vzz_1e21_V_per_m2": -0.042, "asymmetry": 0.0, "isotope": "17O", "quadrupole_coupling_size_MHz": 0.026, "highest_NQR_line_MHz": 0.008}, "O2": {"Vzz_1e21_V_per_m2": 2.89, "asymmetry": 0.0, "isotope": "17O", "quadrupole_coupling_size_MHz": 1.79, "highest_NQR_line_MHz": 0.536}, "O3": {"Vzz_1e21_V_per_m2": -0.144, "asymmetry": 0.8, "isotope": "17O", "quadrupole_coupling_size_MHz": 0.089, "highest_NQR_line_MHz": 0.024}, "O4": {"Vzz_1e21_V_per_m2": 0.3, "asymmetry": 0.34, "isotope": "17O", "quadrupole_coupling_size_MHz": 0.183, "highest_NQR_line_MHz": 0.054}, "O5": {"Vzz_1e21_V_per_m2": -0.36, "asymmetry": 0.18, "isotope": "17O", "quadrupole_coupling_size_MHz": 0.222, "highest_NQR_line_MHz": 0.066}, "O6": {"Vzz_1e21_V_per_m2": 1.08, "asymmetry": 0.36, "isotope": "17O", "quadrupole_coupling_size_MHz": 0.668, "highest_NQR_line_MHz": 0.196}, "O7": {"Vzz_1e21_V_per_m2": 2.41, "asymmetry": 0.2, "isotope": "17O", "quadrupole_coupling_size_MHz": 1.49, "highest_NQR_line_MHz": 0.443}, "O8": {"Vzz_1e21_V_per_m2": 0.23, "asymmetry": 0.4, "isotope": "17O", "quadrupole_coupling_size_MHz": 0.14, "highest_NQR_line_MHz": 0.041}}}, "structure": {"cell": {"a": 8.399, "c": 8.409}, "sites": [["Mg", "1a", 0, 0, 0], ["Mg", "1b", 0, 0, 0.5], ["Mg", "2e", 0, 0.5, 0.5], ["Mg", "2f", 0, 0.5, 0], ["Mg", "4j", 0.2521, 0.2521, 0], ["Mg", "4k", 0.2499, 0.2499, 0.5], ["Mg", "8s", 0.2503, 0, 0.2488], ["Mg", "8t", 0.2518, 0.5, 0.2463], ["Co", "1c", 0.5, 0.5, 0], ["Al", "1d", 0.5, 0.5, 0.5], ["O", "2g", 0, 0, 0.2515], ["O", "2h", 0.5, 0.5, 0.2773], ["O", "4i", 0, 0.5, 0.2542], ["O", "4l", 0.2489, 0, 0], ["O", "4m", 0.2516, 0, 0.5], ["O", "4n", 0.2399, 0.5, 0], ["O", "4o", 0.2621, 0.5, 0.5], ["O", "8r", 0.2506, 0.2506, 0.2506]], "relaxed_in": "r²SCAN+U (U = 2.3 eV on Co)", "starting_structure": "a calculated one from the Materials Project"}, "ground_state": {"method": "r²SCAN+U", "program": "dft", "energy_above_hull_meV_per_atom": 27, "magnetic_order": "ferromagnetic", "kind_of_order_is_decided_in_this_method": false}, "notes_on_the_results": {"notes": ["By Löwdin's projections, Al's p orbital along the axis of Vzz holds 0.50 electrons, and the two across it 0.49 each on average. These counts move charge from anions to cations, so they compare only between sites with like neighbours, and to about 0.03 electron. In our tests an imbalance of under 0.2 electron followed the gradient poorly.", "The remaining notes are on the crystal's structure and ground state.", "The lowest calculated mixture of competing phases rests on the fitted energy of Co, with which that metal's compounds are usually off by 0.1 eV for each of its atoms, and seldom by over 0.3. Alloys and other metal-rich compounds of Co are left out in r²SCAN+U, and one of them might lower the mixture.", "The magnetic order is undecided, since the lowest states are too close to rank with confidence. The spins lie 8.4 Å or more apart and hardly couple, so they would be paramagnetic at all but the lowest temperatures."]}, "run_times": {"this_property": ["r²SCAN+U single point with electric field gradients (64 atoms, 128 k-points, spin-polarised): 2.6 min on 16 vCPUs (Intel Xeon).", "r²SCAN+U single point (64 atoms, 128 k-points, spin-polarised): 2.8 min on 16 vCPUs (Intel Xeon).", "Together these used 86 vCPU-minutes."]}}